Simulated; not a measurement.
{"formula": "EuMgF4", "space_group": "Cmcm", "property": "electronic permittivity and Born charges", "method": {"name": "HSE06 perturbation theory, with the ions held, on the structure from r²SCAN, in its magnetic order", "program": "dft", "known_error": "In our tests of HSE06 on 15 magnetic insulators, beside four in which it gave no value or didn't finish, the electronic permittivity was typically 6% from the measured one, and no crystal's mean error was much over 10%, except in two compounds of Eu, whose values were 20 and 51% too high."}, "notes": ["The indices and the reflectance, at normal incidence, hold well below the gap and above the vibrations, and the polarisability is by Clausius and Mossotti's relation. A single permittivity is a mean over directions, and the single index and the reflectance follow from the mean electronic permittivity. The principal indices are listed lowest first, and the birefringence is their spread.", "Tensors have x along a and y in the plane of a and b, and a Born tensor is that of the atom at its site's listed position, with a row for each direction of the field. An element's sites are numbered in the structure's order.", "The remaining notes are on the crystal's structure and ground state.", "A real form can lie above another if it is made at high pressure or temperature. DFT can also misrank two forms, as r²SCAN puts rutile above anatase, and hcp Co above bcc.", "r²SCAN can make the volume of a compound of divalent Eu 5% too small.", "r²SCAN puts europium's filled 4f states too high, so the real gap may be much wider than r²SCAN's.", "r²SCAN can choose the wrong magnetic order, or give one to a crystal that really has none."], "caution": "Some of these results are doubtful; see the notes after them.", "structure": {"cell": {"a": 4.04, "b": 14.453, "c": 5.515}, "sites": [["Eu", "4c", 0, 0.3396, 0.25], ["Mg", "4c", 0, 0.0911, 0.25], ["F", "4a", 0, 0, 0], ["F", "4c", 0, 0.5991, 0.25], ["F", "8f", 0, 0.1886, 0.0022]], "relaxed_in": "r²SCAN", "starting_structure": "a calculated one from the Materials Project"}, "values": {"electronic_permittivity": 2.22, "refractive_index": 1.49, "principal_refractive_indices": [1.467, 1.501, 1.503], "birefringence": 0.036, "reflectance_below_the_gap": 0.039, "electronic_polarisability_Å3_per_formula_unit": 5.56, "electronic_permittivity_tensor": [[2.26, 0, 0], [0, 2.15, 0], [0, 0, 2.25]], "born_charges_e": [{"site": "Eu", "mean": 2.57, "tensor": [[2.77, 0, 0], [0, 2.24, 0], [0, 0, 2.69]]}, {"site": "Mg", "mean": 2.01, "tensor": [[2.0, 0, 0], [0, 2.03, 0], [0, 0, 2.01]]}, {"site": "F1", "mean": -1.09, "tensor": [[-0.9, 0, 0], [0, -1.26, -0.14], [0, -0.14, -1.09]]}, {"site": "F2", "mean": -1.12, "tensor": [[-1.29, 0, 0], [0, -0.89, 0], [0, 0, -1.19]]}, {"site": "F3", "mean": -1.19, "tensor": [[-1.29, 0, 0], [0, -1.06, -0.09], [0, -0.14, -1.21]]}]}, "ground_state": {"method": "r²SCAN", "program": "dft", "energy_above_hull_meV_per_atom": 54, "magnetic_order": "ferromagnetic", "kind_of_order_is_decided_in_this_method": false}, "notes_on_the_results": {"notes": ["Where the gap without exact exchange is narrow or closed, as it is here, HSE06's electronic permittivity can be far off.", "The structure's stability wasn't tested in HSE06. In r²SCAN a vibration at Γ is imaginary, at 111i cm⁻¹.", "The remaining notes are on the crystal's structure and ground state.", "Another structure of this formula, one built by analogy in space group Cmc2_1, lies 35 meV per atom below the crystal.", "The magnetic order is undecided, since the lowest states are too close to rank with confidence.", "The gap depends on the order: in r²SCAN and on the same k-points, another state, with opposed spins and no net moment, has a gap that is 0.21 eV wider."]}, "run_times": {"this_property": ["HSE06 single point (12 atoms, 48 k-points, spin-polarised): 25 s on 16 vCPUs (AMD EPYC).", "HSE06 DFPT permittivity and Born charges with their ground state (12 atoms, 48 k-points, further k-points of its own for the field's response, spin-polarised): 5.1 min on 32 vCPUs (Intel Xeon).", "Together these used 2.8 vCPU-hours."]}}